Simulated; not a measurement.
{"formula": "C11H10N2O6", "space_group": "P-1", "property": "orbital make-up of the electronic states", "method": {"name": "r²SCAN+rVV10, with Löwdin's projections of the states", "program": "our DFT code", "known_error": "In our tests on 61 crystals, our DFT code and VASP agreed within 0.05 eV on a centre and 1 point on a share nine times in ten, but another choice of orbitals often changes a share by 10 to 60% of itself, and typically moves a centre by 0.1 eV, or by 0.3 for an early metal's d and 0.7 for a metal's p."}, "notes": ["Our DFT code projects the states on free atoms' orbitals, made orthogonal by Löwdin's method, and our own script averages over energy, so counts and shares are approximate.", "A shell's centre is the mean energy of the middle 80% of its filled states, over all its element's atoms, and its marks are the means around their 10% and 90% points. Its count includes its share of the bonds, so a formally empty shell has one too.", "Energies are from the valence-band top, and states are counted down to −12 eV. A shell may have gaps between its marks, so its centre is a mean and needn't be a level. Weight in a distant band can pull a mark far out, and the centre too.", "The shares of the highest filled and the lowest empty state are means over any states that are degenerate with them. Those within 0.3 eV can differ, since a flatter band nearby can outweigh that state.", "The rest of the states lies in shells that aren't named, such as most elements' outer s, or in no orbital, as between the atoms.", "The remaining notes are on the crystal's structure and ground state.", "In a crystal of molecules, the gap in r²SCAN+rVV10 was typically 35 to 45% narrower than by G₀W₀ in our tests."], "caution": "Some of these results are doubtful; see the notes after them.", "values": {"filled_shells": {"C 2p": {"electrons_per_atom": 2.6, "centre_eV": -5.27, "lower_mark_eV": -9.3, "upper_mark_eV": -1.2}, "H 1s": {"electrons_per_atom": 0.7, "centre_eV": -5.4, "lower_mark_eV": -9.6, "upper_mark_eV": -2.5}, "O 2p": {"electrons_per_atom": 4.4, "centre_eV": -3.62, "lower_mark_eV": -7.8, "upper_mark_eV": -0.8}, "N 2p": {"electrons_per_atom": 2.7, "centre_eV": -6.76, "lower_mark_eV": -11.0, "upper_mark_eV": -1.4}}, "shares_within_0.3_eV_of_the_valence_band_top_percent": {"C 2p": 61, "O 2p": 33, "H 1s": 3, "N 2p": 1, "the rest": 1}, "shares_within_0.3_eV_of_the_conduction_band_bottom_percent": {"O 2p": 42, "C 2p": 28, "N 2p": 26, "H 1s": 1, "the rest": 3}, "shares_of_the_highest_filled_state_percent": {"C 2p": 67, "O 2p": 27, "H 1s": 3, "N 2p": 2, "the rest": 1}, "shares_of_the_lowest_empty_state_percent": {"O 2p": 41, "C 2p": 30, "N 2p": 25, "H 1s": 1, "the rest": 3}}, "structure": {"cell": {"a": 7.46, "b": 7.418, "c": 10.007, "alpha": 99.45, "beta": 103.43, "gamma": 94.75}, "sites": [["C", "2i", -0.0015, 0.4199, 0.2326], ["C", "2i", 0.0186, 0.3133, 0.5995], ["C", "2i", 0.0284, 0.094, 0.2133], ["C", "2i", 0.0821, 0.5491, 0.3556], ["C", "2i", 0.1347, 0.9395, 0.1704], ["C", "2i", 0.1759, 0.5667, 0.8479], ["C", "2i", 0.1955, 0.3078, 0.6809], ["C", "2i", 0.2467, 0.3007, 0.1391], ["C", "2i", 0.2755, 0.4274, 0.8061], ["C", "2i", 0.3372, 0.1338, 0.0942], ["C", "2i", 0.3484, 0.6704, 0.5399], ["H", "2i", 0.0361, 0.7863, 0.4963], ["H", "2i", 0.0389, 0.8121, 0.1351], ["H", "2i", 0.2341, 0.6681, 0.9426], ["H", "2i", 0.2415, 0.9247, 0.2627], ["H", "2i", 0.2715, 0.6858, 0.6206], ["H", "2i", 0.3666, 0.801, 0.5048], ["H", "2i", 0.4141, 0.4178, 0.8646], ["H", "2i", 0.3824, 0.1528, 0.0006], ["H", "2i", 0.4603, 0.1267, 0.178], ["H", "2i", 0.4827, 0.6265, 0.5801], ["O", "2i", 0.1003, 0.926, 0.7336], ["O", "2i", 0.2142, 0.9684, 0.059], ["O", "2i", 0.2539, 0.5274, 0.4238], ["O", "2i", 0.2548, 0.0961, 0.5055], ["O", "2i", 0.3018, 0.4552, 0.1298], ["O", "2i", 0.4465, 0.1427, 0.7101], ["N", "2i", 0.0929, 0.2674, 0.1924], ["N", "2i", 0.3062, 0.1719, 0.6289]], "relaxed_in": "r²SCAN+rVV10", "starting_structure": "a measured one from the Crystallography Open Database"}, "ground_state": {"method": "r²SCAN+rVV10", "program": "our DFT code", "energy_above_hull_meV_per_atom": 377, "magnetic_order": "none"}, "notes_on_the_results": {"notes": ["What a shell has below the lowest energy that is counted, as in the 2s bands of N, O and F, is left out, so its count can be short. That limit may run through a band here, so the marks and centres of N 2p may depend on it.", "The remaining notes are on the crystal's structure and ground state.", "Its volume ends 5% smaller than in the measured structure from which it began. The calculation leaves out thermal and zero-point expansion."]}, "run_times": {"this_property": ["Our DFT code, r²SCAN+rVV10 single point with density of states (58 atoms, 48 k-points, 384-point k-mesh for the density of states): 3.0 min on 16 vCPUs (Intel Xeon)."]}}